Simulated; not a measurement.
{"formula": "Sr4InO5", "space_group": "I4", "property": "electric field gradients and quadrupole couplings", "method": {"name": "r²SCAN", "program": "dft", "known_error": "In our tests on 74 crystals, 83 quadrupole couplings of various elements lay typically 10% from the measured ones, and within 25% four times in five, though small ones can be far off."}, "notes": ["The gradients are for atoms at rest. Vzz is the tensor's principal value of largest size. A coupling is the size of eQVzz/h, for the isotope's tabulated quadrupole moment Q (Stone, IAEA, INDC(NDS)-0833, 2021). A site's number counts its element's sites in the structure's order.", "Spin–orbit coupling is left out, which can move the gradients at and beside In. In our tests it moved some heavy elements' by next to nothing, and Bi's in Bi₂Se₃ by over half."], "caution": "Some of these results are doubtful; see the notes after them.", "structure": {"cell": {"a": 8.055, "c": 5.18}, "sites": [["Sr", "8c", 0.1022, 0.2977, 0], ["In", "2a", 0, 0, 0.4924], ["O", "2a", 0, 0, 0.0799], ["O", "8c", 0.0992, 0.3008, 0.4989]], "relaxed_in": "r²SCAN", "starting_structure": "a calculated one from the Alexandria database"}, "values": {"sites": {"Sr": {"Vzz_1e21_V_per_m2": 2.09, "asymmetry": 0.69, "isotope": "87Sr", "quadrupole_coupling_size_MHz": 15.4, "highest_NQR_line_MHz": 2.46}, "In": {"Vzz_1e21_V_per_m2": -10.2, "asymmetry": 0.0, "Vzz_axis": "along c (towards a neighbouring O)", "isotope": "115In", "quadrupole_coupling_size_MHz": 190, "highest_NQR_line_MHz": 31.6}, "O1": {"Vzz_1e21_V_per_m2": 8.63, "asymmetry": 0.0, "isotope": "17O", "quadrupole_coupling_size_MHz": 5.34, "highest_NQR_line_MHz": 1.6}, "O2": {"Vzz_1e21_V_per_m2": 3.74, "asymmetry": 0.18, "isotope": "17O", "quadrupole_coupling_size_MHz": 2.32, "highest_NQR_line_MHz": 0.69}}}, "ground_state": {"method": "r²SCAN", "program": "dft", "energy_above_hull_meV_per_atom": 125, "magnetic_order": "none"}, "notes_on_the_results": {"notes": ["By Löwdin's projections, In's p orbital along the axis of Vzz holds 0.41 electrons, and the two across it 0.37 each on average. These counts move charge from anions to cations, so they compare only between sites with like neighbours, and to about 0.03 electron. In our tests an imbalance of under 0.2 electron followed the gradient poorly.", "At Sr, O1 and O2, a coarser mesh of k-points may change the gradient by up to a quarter, or by 0.04 × 10²¹ V/m² where it is small."]}, "run_times": {"this_property": ["r²SCAN single point with electric field gradients, 2 runs (10 atoms): 11 s (1,215 k-points) and 26 s (2,592 k-points) on 16 vCPUs (AMD EPYC).", "r²SCAN single point (10 atoms, 640 k-points): 40 s on 4 vCPUs (AMD EPYC).", "Together these used 13 vCPU-minutes."]}}